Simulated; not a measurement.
{"formula": "LiAlMo2O8", "space_group": "P-1", "property": "electronic permittivity and Born charges", "method": {"name": "HSE06 perturbation theory, with the ions held, on the structure from r²SCAN", "program": "dft", "known_error": "In our tests of HSE06 on 19 crystals without moments, the electronic permittivity was typically 2% from the measured one, and at worst 35% too low."}, "notes": ["The indices and the reflectance, at normal incidence, hold well below the gap and above the vibrations, and the polarisability is by Clausius and Mossotti's relation. A single permittivity is a mean over directions, and the single index and the reflectance follow from the mean electronic permittivity. The principal indices are listed lowest first, and the birefringence is their spread.", "Tensors have x along a and y in the plane of a and b, and a Born tensor is that of the atom at its site's listed position, with a row for each direction of the field. An element's sites are numbered in the structure's order.", "The structure's stability wasn't tested in HSE06.", "The remaining notes are on the crystal's structure and ground state.", "In a wide-gap oxide of Ti, V, Nb, Ta, Mo or W, the gap in r²SCAN is typically 0 to 15% below the measured edge of absorption, by our tests."], "values": {"electronic_permittivity": 3.32, "refractive_index": 1.82, "principal_refractive_indices": [1.803, 1.82, 1.843], "birefringence": 0.04, "reflectance_below_the_gap": 0.085, "electronic_polarisability_Å3_per_formula_unit": 15.6, "electronic_permittivity_tensor": [[3.29, 0.02, 0.02], [0.02, 3.35, -0.06], [0.02, -0.06, 3.32]], "born_charges_e": [{"site": "Li", "mean": 1.4, "tensor": [[1.45, -0.08, -0.11], [-0.08, 1.44, -0.02], [-0.17, 0.01, 1.31]]}, {"site": "Al", "mean": 4.01, "tensor": [[4.26, -0.32, -0.37], [-0.33, 3.9, 0.35], [0.28, 0.21, 3.88]]}, {"site": "Mo1", "mean": 4.19, "tensor": [[4.2, 0.28, 0.24], [0.1, 3.91, -0.1], [0, -0.37, 4.46]]}, {"site": "Mo2", "mean": 4.59, "tensor": [[4.11, -0.02, 0.03], [0.32, 5.2, -0.68], [-0.19, -0.25, 4.46]]}, {"site": "O1", "mean": -1.42, "tensor": [[-2.34, -0.65, 0.32], [-0.79, -1.07, 0.27], [0.16, 0.05, -0.84]]}, {"site": "O2", "mean": -1.88, "tensor": [[-3.04, -0.68, -0.82], [-0.67, -0.96, -0.21], [-0.74, -0.21, -1.63]]}, {"site": "O3", "mean": -1.74, "tensor": [[-0.99, -0.01, 0.36], [0.04, -0.79, 0.32], [0.16, 0.15, -3.43]]}, {"site": "O4", "mean": -1.37, "tensor": [[-0.64, 0, 0.01], [-0.13, -0.8, 0.31], [0.26, 0.31, -2.65]]}, {"site": "O5", "mean": -1.58, "tensor": [[-1.15, -0.79, 0.16], [-0.73, -2.78, 0.37], [0.33, 0.47, -0.8]]}, {"site": "O6", "mean": -1.82, "tensor": [[-2.71, 0.97, 0.47], [1.07, -1.72, -0.25], [0.31, -0.11, -1.05]]}, {"site": "O7", "mean": -2.24, "tensor": [[-1.33, 0.29, -0.01], [0.2, -3.49, -0.81], [-0.07, -0.5, -1.89]]}, {"site": "O8", "mean": -2.16, "tensor": [[-1.82, 1.03, -0.28], [1.01, -2.85, 0.46], [-0.31, 0.23, -1.81]]}]}, "structure": {"cell": {"a": 6.626, "b": 7.024, "c": 7.184, "alpha": 90.93, "beta": 110.7, "gamma": 105.29}, "sites": [["Li", "2i", 0.2311, 0.0535, 0.2438], ["Al", "2i", 0.4089, 0.5995, 0.8243], ["Mo", "2i", 0.1776, 0.5322, 0.2855], ["Mo", "2i", 0.3328, 0.0771, 0.7893], ["O", "2i", 0.0912, 0.9854, 0.8361], ["O", "2i", 0.1202, 0.5536, 0.8433], ["O", "2i", 0.2514, 0.5396, 0.5477], ["O", "2i", 0.2498, 0.0762, 0.5356], ["O", "2i", 0.281, 0.774, 0.24], ["O", "2i", 0.3136, 0.3681, 0.2207], ["O", "2i", 0.4241, 0.3467, 0.8905], ["O", "2i", 0.4752, 0.8762, 0.8458]], "relaxed_in": "r²SCAN", "starting_structure": "a measured one from the Crystallography Open Database"}, "ground_state": {"method": "r²SCAN", "program": "dft", "energy_above_hull_meV_per_atom": 0, "magnetic_order": "none"}, "run_times": {"this_property": ["HSE06 single point (24 atoms, 12 k-points): 11 s on 16 vCPUs (AMD EPYC).", "HSE06 DFPT permittivity and Born charges with their ground state (24 atoms, 12 k-points, further k-points of its own for the field's response): 3.7 min on 16 vCPUs (Intel Xeon).", "Together these used 62 vCPU-minutes."]}}